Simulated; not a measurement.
{"formula": "BaSnSiSe4", "space_group": "P2_1/m", "property": "spin–orbit splittings at the band edges", "method": {"name": "r²SCAN with spin–orbit coupling", "program": "dft", "known_error": "In our tests on 11 semiconductors with no atom heavier than tellurium, r²SCAN's split-off energies were typically 5% under the measured ones (in Carrier and Wei, arXiv:cond-mat/0403409), while its gaps are usually too narrow, and its spin splittings have had only one test against measurement (Sakano et al., arXiv:1205.3005)."}, "notes": ["The bands, and so the gap, were made self-consistent with spin–orbit coupling, with no atom moved.", "The crystal has an inversion, which with time reversal keeps every level twofold, so no band's spins are split.", "Coordinates of k are in the reciprocal axes of the conventional cell.", "The remaining notes are on the crystal's structure and ground state.", "The gap in r²SCAN+rVV10 is typically 20 to 30% too narrow, by our tests."], "structure": {"cell": {"a": 6.923, "b": 6.949, "c": 8.796, "beta": 108.84}, "sites": [["Ba", "2e", 0.2273, 0.25, 0.4376], ["Sn", "2e", 0.261, 0.25, 0.9738], ["Si", "2e", 0.7166, 0.25, 0.8062], ["Se", "2e", 0.9061, 0.25, 0.639], ["Se", "2e", 0.9095, 0.25, 0.0704], ["Se", "4f", 0.4918, 0.0087, 0.2456]], "relaxed_in": "r²SCAN+rVV10", "starting_structure": "a calculated one from the Alexandria database"}, "values": {"r²SCAN_gap_without_the_coupling_eV": 2.15, "r²SCAN_gap_with_the_coupling_eV": 2.12, "valence_top_at": "near k = (0.32, 0.29, 0.23)", "conduction_bottom_at": "zone-boundary point k = (0.5, 0, −0.5)", "valence_spin_splitting_meV": 0, "valence_spin_splitting_coefficient_α_eV_Å": 0, "conduction_spin_splitting_meV": 0, "conduction_spin_splitting_coefficient_α_eV_Å": 0}, "ground_state": {"method": "r²SCAN+rVV10", "program": "dft", "energy_above_hull_meV_per_atom": 28, "magnetic_order": "none"}, "notes_on_the_results": {"notes": ["Without the coupling, neither edge is a threefold level that lies clear of the other bands, so no split-off energy is given."]}, "run_times": {"this_property": ["r²SCAN single point, 2 runs (14 atoms): 16 s (24 k-points) and 33 s (96 k-points) on 4 vCPUs (AMD EPYC).", "r²SCAN single point with band energies, 3 runs (14 atoms, 24 k-points): from 15 s (bands at 45 k-points) to 18 s (bands at 80 k-points) on 16 vCPUs (AMD EPYC), summing to 51 s.", "r²SCAN+SOC single point with band energies (14 atoms, 24 k-points, with a search for the band edges over many further k-points): 27 s on 16 vCPUs (AMD EPYC).", "Together these used 24 vCPU-minutes."]}}